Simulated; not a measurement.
{"formula": "Sr4Ta2O9", "space_group": "P6_3/m", "property": "Bader charges", "method": {"name": "r²SCAN, with Bader's analysis of the density", "program": "our DFT code", "known_error": "In our tests on over 100 crystals, our DFT code's and VASP's mean charges of an element differed by 0.01 e in the median, and by about 0.3 e at most, in perchlorates, where our DFT code's match a calculation with all the electrons."}, "notes": ["Sites are numbered by element in the order of the structure's list, and are given only where an element's atoms differ by 0.05 e or more.", "A Bader charge is not an oxidation state: in a salt it's usually smaller, and in an alloy it also counts how the atoms share the space.", "Our own script averages the atoms' charges, and gives any maximum of the density on a bond between two like atoms of a non-metal or metalloid to those atoms.", "The values leave out spin–orbit coupling.", "The remaining notes are on the crystal's structure and ground state.", "In a wide-gap oxide of Ti, V, Nb, Ta, Mo or W, the gap in r²SCAN is typically 0 to 15% below the measured edge of absorption, by our tests."], "values": {"mean_charges_e": {"Sr": 1.63, "Ta": 2.91, "O": -1.37}, "charges_of_unlike_sites_e": {"O1": -1.43, "O2": -1.35}, "mean_basin_volumes_Å3": {"Sr": 17.6, "Ta": 9.4, "O": 16.3}}, "structure": {"cell": {"a": 5.886, "c": 15.69}, "sites": [["Sr", "2a", 0, 0, 0.25], ["Sr", "2b", 0, 0, 0], ["Sr", "4f", "1/3", "2/3", 0.1374], ["Ta", "4f", "1/3", "2/3", 0.6548], ["O", "6h", 0.4496, 0.04, 0.25], ["O", "12i", 0.0823, 0.3505, 0.6029]], "relaxed_in": "r²SCAN", "starting_structure": "a calculated one from the Materials Project"}, "ground_state": {"method": "r²SCAN", "program": "our DFT code", "energy_above_hull_meV_per_atom": 7, "magnetic_order": "none"}, "notes_on_the_results": {"notes": ["The remaining notes are on the crystal's structure and ground state.", "The crystal's relaxation began in space group P-1 with 30 atoms in the primitive cell, and ended within 0.03 Å of the higher symmetry of space group P6_3/m.", "The crystal lies 7 meV per atom above another structure of this formula, one from Alexandria in space group P2_1/c."]}, "run_times": {"this_property": ["Our DFT code, r²SCAN single point with Bader charges (30 atoms, 112 k-points): 28 s on 16 vCPUs (AMD EPYC)."]}}